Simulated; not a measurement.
{"formula": "Sb3AsSe6", "space_group": "P2_1/m", "property": "band gap under pressure", "method": {"name": "r²SCAN+rVV10, from cells of slightly less and more volume with the shape and atoms relaxed, at 0 K", "program": "dft", "known_error": "In our tests of r²SCAN on nine mostly stiff crystals without moments, the gap's dE/d ln V was on average 1.0 eV from the measured one and its dE/dP 7 meV per GPa, though a soft crystal's error per GPa can be many times that."}, "notes": ["Its molecules, chains or layers are only weakly bound to one another, so the modulus, and any slope per GPa, is rough.", "The slopes leave out spin–orbit coupling, which can change them."], "caution": "Some of these results are doubtful; see the notes after them.", "values": {"gap_slope_with_pressure_meV_per_GPa": 37.2, "gap_slope_with_log_volume_eV": -0.86, "least_direct_gap_slope_with_log_volume_eV": -0.11, "hydrostatic_bulk_modulus_GPa": 23.1}, "structure": {"cell": {"a": 11.885, "b": 3.915, "c": 12.497, "beta": 106.19}, "sites": [["Sb", "2e", 0.0604, 0.25, 0.3418], ["Sb", "2e", 0.4304, 0.25, 0.8607], ["Sb", "2e", 0.645, 0.25, 0.5652], ["As", "2e", 0.8254, 0.25, 0.0534], ["Se", "2e", 0.0347, 0.25, 0.8815], ["Se", "2e", 0.2438, 0.25, 0.2669], ["Se", "2e", 0.3849, 0.25, 0.0552], ["Se", "2e", 0.4249, 0.25, 0.604], ["Se", "2e", 0.7478, 0.25, 0.2128], ["Se", "2e", 0.8666, 0.25, 0.5075]], "relaxed_in": "r²SCAN+rVV10", "starting_structure": "a calculated one from the Alexandria database"}, "ground_state": {"method": "r²SCAN+rVV10", "program": "dft", "energy_above_hull_meV_per_atom": 44, "band_gap_eV": 0.14, "band_gap_with_spin_orbit_eV": 0.12, "magnetic_order": "none"}, "notes_on_the_results": {"notes": ["With 1% less and more volume (steps of 0.01 in ln V), and the shape and atoms relaxed, the pressure changes by +0.24 and −0.22 GPa, which is a bulk modulus of 23.1 GPa. Each 1% of volume changes a by 0.29%, b by 0.13% and c by 0.57%, and the angles too.", "The r²SCAN+rVV10 gap changes by +9 meV when squeezed and by −8 meV when stretched, so dE/d ln V is −0.86 eV and dE/dP is 37.2 meV per GPa.", "The least direct gap changes by +2 meV when squeezed and by 0 meV when stretched, so its dE/d ln V is −0.11 eV and its dE/dP is 5.0 meV per GPa. The two sides differ, so that slope is rough.", "In this method a strain lowers the structure's energy, so it is mechanically unstable, and these results are for it with its symmetry kept.", "A slope of under 1 eV in the volume is within the method's error, so even its sign is unsure.", "The remaining notes are on the crystal's structure and ground state.", "The ground state's band edges weren't searched for again with spin–orbit coupling, so its gap with that may be too wide.", "In r²SCAN+rVV10, a gap as narrow as this crystal's is often half the real one, or less."]}, "run_times": {"this_property": ["r²SCAN+rVV10 relaxation in a fixed cell, 9 runs (20 atoms, 72 k-points): from 16 s (1 step) to 82 s (8 steps) on 16 vCPUs (AMD EPYC), summing to 7.0 min.", "r²SCAN+rVV10 single point with band energies, 3 runs (20 atoms, 48 k-points): from 36 s (bands at 103 k-points) to 42 s (bands at 104 k-points) on 16 vCPUs (AMD EPYC), summing to 1.9 min.", "Together these used 2.4 vCPU-hours."]}}